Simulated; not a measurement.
{"formula": "Ho2Ge2O7", "space_group": "P4_12_12", "property": "orbital make-up of the electronic states", "method": {"name": "r²SCAN, with Löwdin's projections of the states", "program": "our DFT code", "known_error": "In our tests on 61 crystals, our DFT code and VASP agreed within 0.05 eV on a centre and 1 point on a share nine times in ten, but another choice of orbitals often changes a share by 10 to 60% of itself, and typically moves a centre by 0.1 eV, or by 0.3 for an early metal's d and 0.7 for a metal's p."}, "notes": ["Our DFT code projects the states on free atoms' orbitals, made orthogonal by Löwdin's method, and our own script averages over energy, so counts and shares are approximate.", "A shell's centre is the mean energy of the middle 80% of its filled states, over all its element's atoms, and its marks are the means around their 10% and 90% points. Its count includes its share of the bonds, so a formally empty shell has one too.", "What a shell has below the lowest energy that is counted, as in the 2s bands of N, O and F, is left out, so its count can be short.", "Energies are from the valence-band top, and states are counted down to −12 eV, or −17 for Ge 4s. A shell may have gaps between its marks, so its centre is a mean and needn't be a level. Weight in a distant band can pull a mark far out, and the centre too.", "The shares of the highest filled and the lowest empty state are means over any states that are degenerate with them. Those within 0.3 eV can differ, since a flatter band nearby can outweigh that state.", "The d shell of Ho is wide enough to take in part of the neighbours' states, so its weight in the filled states can be too high.", "The remaining notes are on the crystal's structure and ground state.", "A real form can lie above another if it is made at high pressure or temperature. DFT can also misrank two forms, as r²SCAN puts rutile above anatase, and hcp Co above bcc.", "Ho is calculated as trivalent, with its 4f electrons held in the core, so their moment and levels are left out. Its PAW file is pslibrary's, regenerated with an added f projector that was set by agreement with VASP.", "The gap in r²SCAN is usually too narrow, but the 4f levels that are left out, above all Pr's and Tb's, can really lie inside a wide gap, and make the real one narrower still."], "caution": "Some of these results are doubtful; see the notes after them.", "structure": {"cell": {"a": 6.778, "c": 12.351}, "sites": [["Ho", "8b", 0.1259, 0.3538, 0.1146], ["Ge", "8b", 0.1001, 0.1518, 0.631], ["O", "4a", 0.804, 0.804, 0], ["O", "8b", 0.0329, 0.0774, 0.8726], ["O", "8b", 0.0639, 0.6622, 0.1788], ["O", "8b", 0.1431, 0.3176, 0.2945]], "relaxed_in": "r²SCAN", "starting_structure": "a calculated one from the Materials Project"}, "values": {"filled_shells": {"Ho 5d": {"electrons_per_atom": 1.1, "centre_eV": -2.35, "lower_mark_eV": -4.5, "upper_mark_eV": -0.7}, "Ge 4s": {"electrons_per_atom": 0.5, "centre_eV": -6.56, "lower_mark_eV": -8.0, "upper_mark_eV": -4.8}, "Ge 4p": {"electrons_per_atom": 1.0, "centre_eV": -3.49, "lower_mark_eV": -4.7, "upper_mark_eV": -1.9}, "O 2p": {"electrons_per_atom": 5.0, "centre_eV": -1.78, "lower_mark_eV": -4.6, "upper_mark_eV": -0.3}}, "shares_within_0.3_eV_of_the_valence_band_top_percent": {"O 2p": 96, "Ho 5d": 2, "the rest": 2}, "shares_within_0.3_eV_of_the_conduction_band_bottom_percent": {"Ge 4s": 29, "O 2p": 13, "Ho 5d": 3, "Ge 4p": 2, "the rest": 53}, "shares_of_the_highest_filled_state_percent": {"O 2p": 96, "Ho 5d": 2, "the rest": 1}, "shares_of_the_lowest_empty_state_percent": {"Ge 4s": 28, "O 2p": 11, "Ho 5d": 3, "Ge 4p": 1, "the rest": 57}}, "ground_state": {"method": "r²SCAN", "program": "our DFT code", "energy_above_hull_meV_per_atom": 12, "magnetic_order_without_4f_moments": "none"}, "notes_on_the_results": {"notes": ["The rest of the states lies in shells that aren't named, such as most elements' outer s, or in no orbital, as between the atoms. At the conduction-band bottom it is so large that the named shells are a poor description. Most metals' empty p shells aren't projected on, so their neighbours' counts and shares take in part of that weight.", "The remaining notes are on the crystal's structure and ground state.", "The crystal lies 12 meV per atom above another structure of this formula, one from the Materials Project in space group Fd-3m."]}, "run_times": {"this_property": ["Our DFT code, r²SCAN single point with density of states (44 atoms, 48 k-points, 320-point k-mesh for the density of states): 2.7 min on 16 vCPUs (AMD EPYC)."]}}